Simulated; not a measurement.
{"formula": "PbNpF6", "space_group": "Fm-3m", "property": "band gap", "method": {"name": "HSE06, without phonons or spin–orbit coupling", "program": "dft", "known_error": "We have no test on such magnets, and in our tests on four magnetic dioxides of actinides HSE06 missed the measured gap by 0.3 eV on average."}, "notes": ["The least direct gap is taken within one spin.", "Spin–orbit coupling, which is left out, splits a partly filled f shell, and may change this gap markedly.", "The remaining notes are on the crystal's structure and ground state.", "A partly filled 5f shell has several states in r²SCAN, and a calculation can end in one that is up to 0.1 eV per atom above the lowest, with another gap and another ranking of the magnetic orders.", "The ground state's moments on neptunium are the spins alone, without the orbital moments that spin–orbit coupling brings. The real moments on neptunium, and their order, may be quite different, or they may vanish.", "r²SCAN puts the filled 5f levels of neptunium too high and the empty ones too low, so the real gap may be much wider than r²SCAN's, as it was by 1.5 to 2 eV in our tests of three dioxides.", "r²SCAN can choose the wrong magnetic order, or give one to a crystal that really has none."], "caution": "Some of these results are doubtful; see the notes after them.", "structure": {"cell": {"a": 9.242}, "sites": [["Pb", "4a", 0, 0, 0], ["Np", "4b", 0.5, 0.5, 0.5], ["F", "24e", 0.265, 0, 0]], "relaxed_in": "r²SCAN", "starting_structure": "a calculated one from the Alexandria database"}, "values": {"band_gap_eV": 4.25, "gap_type": "indirect, but nearly direct", "valence_top_at": "L", "conduction_bottom_at": "Γ", "least_direct_gap_eV": 4.27, "least_direct_gap_at": "L", "band_gap_with_spin_orbit_eV": null}, "ground_state": {"method": "r²SCAN", "program": "dft", "energy_above_hull_meV_per_atom": 70, "band_gap_eV": 2.09, "band_gap_with_spin_orbit_eV": 1.78, "magnetic_order": "ferromagnetic", "kind_of_order_is_decided_in_this_method": false}, "notes_on_the_results": {"notes": ["Both edges belong to the majority spin.", "HSE06's state is the lower of two that were found with the d or f orbitals filled differently, by 193 meV per atom.", "HSE06 with spin–orbit coupling isn't set up here for magnets. The change that the coupling makes in r²SCAN would leave a gap of 3.94 eV, but what it does to this partly filled shell there needn't hold in HSE06.", "The remaining notes are on the crystal's structure and ground state.", "The magnetic order is undecided, since the orders that were compared may have ended in different structures or states."]}, "run_times": {"this_property": ["HSE06 single point, 2 runs (8 atoms, 4×4×4 k-mesh, spin-polarised): 31 to 32 s each on 16 vCPUs (Intel Xeon).", "PBEsol+U single point, 3 runs (8 atoms, 16 k-points, spin-polarised): 5 to 9 s each on 4 vCPUs (Intel Xeon), summing to 20 s.", "PBEsol+U search for the lowest filling of the orbitals (8 atoms, 16 k-points, spin-polarised, light settings): 44 s on 4 vCPUs (Intel Xeon).", "Together these used 21 vCPU-minutes."]}}